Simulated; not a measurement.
{"formula": "RbMgH3", "space_group": "R-3m", "property": "relaxed structure and formation energy", "method": {"name": "r²SCAN", "program": "dft", "known_error": "On compounds other than oxides and halides in our tests, it missed measured formation enthalpies by 0.06 eV per atom and volumes by 1.6% on average. Its competing phases and elements may have used any of our builds. Put on one zero, their energies agreed within 0.13 meV per atom in nine of ten, but about one magnetic run in fifty ended in another state."}, "notes": ["A learned potential took the relaxation's first steps, and DFT finished it. No distortion of lower symmetry was looked for, except any that an order of spins or orbitals brings, so the crystal may be unstable against one.", "The hull is built from a list of measured and predicted phases of these elements, in the same method. Most of those were relaxed by a learned potential and then loosely by DFT, which in a few left the potential's cell as it was.", "The formation energy leaves out zero-point energy, which matters with so much hydrogen.", "A label such as Rb1 counts that element's sites, in the structure's order.", "The formation energy is relative to bcc Rb, hcp Mg and H₂ molecules.", "The gap in r²SCAN is typically 20 to 30% too narrow, by our tests."], "values": {"formation_energy_eV_per_atom": -0.331, "energy_above_hull_meV_per_atom": 6, "cohesive_energy_eV_per_atom": 2.22, "band_gap_eV": 3.43, "gap_is_direct": false, "least_direct_gap_eV": 4.01, "density_g_per_cm3": 2.48, "volume_Å3_per_atom": 15.11, "magnetic_order": "none", "dimensions_of_bonding": 3, "is_polar": false, "nearest_neighbours_Å": {"Mg–H": 1.97, "Rb–H": 2.99}, "neighbours": {"Rb1": "12 H (6 at 2.99 and 6 at 3.08 Å) [RbH₁₂ cuboctahedron]", "Rb2": "12 H (6 at 3.01, 3 at 3.06 and 3 at 3.14 Å) [RbH₁₂ anticuboctahedron]", "Mg1": "6 H at 1.97 Å [MgH₆ octahedron, angles 81 to 99°]", "Mg2": "6 H (3 at 1.99 and 3 at 2.01 Å) [MgH₆ octahedron, angles 79 to 97°]", "H1": "2 Mg at 1.99 Å (180° apart) and 4 Rb (2 at 2.99 and 2 at 3.14 Å)", "H2": "2 Mg at 1.97 and 2.01 Å (84° apart) and 4 Rb (2 at 3.01, 1 at 3.06 and 1 at 3.08 Å)"}, "shortest_distances_of_other_pairs_Å": {"Mg–Mg": 2.67, "Rb–Mg": 3.59}, "lowest_mixture_of_other_formulas": [{"formula": "Rb4Mg3H10", "space_group": "Cmce", "share_of_atoms": 0.85, "formation_energy_eV_per_atom": -0.334, "structure_is_from": "the Materials Project"}, {"formula": "MgH2", "space_group": "P4_2/mnm", "share_of_atoms": 0.15, "formation_energy_eV_per_atom": -0.265, "structure_is_from": "the Materials Project"}], "energy_above_that_mixture_meV_per_atom": -7}, "structure": {"cell": {"a": 5.975, "c": 22.001}, "sites": [["Rb", "3a", 0, 0, 0], ["Rb", "6c", 0, 0, 0.2143], ["Mg", "3b", 0, 0, 0.5], ["Mg", "6c", 0, 0, 0.3788], ["H", "9e", 0.5, 0, 0], ["H", "18h", 0.1428, 0.8572, 0.5589]], "relaxed_in": "r²SCAN", "before_relaxation": {"source": "a calculated one from the Alexandria database", "space_group": "R-3m", "cell": {"a": 5.968, "c": 22.018}, "sites": [["Rb", "3a", 0, 0, 0], ["Rb", "6c", 0, 0, 0.2145], ["Mg", "3b", 0, 0, 0.5], ["Mg", "6c", 0, 0, 0.3788], ["H", "9e", 0.5, 0, 0], ["H", "18h", 0.1441, 0.8559, 0.5589]]}}, "notes_on_the_results": {"notes": ["Through its 6 H, Mg1 shares faces with 2 Mg. Through its 6 H, Mg2 shares a face with 1 Mg, and corners with 3 Mg (Mg–H–Mg 180°). That count leaves out Rb.", "The crystal lies 6 meV per atom above another structure of this formula, one from the Materials Project in space group P6_3/mmc. That structure has a formation energy of −0.337 eV per atom and 14.3 Å³ per atom, and is listed with 30 atoms in its primitive cell. On its own mesh of k-points, that structure's gap is 3.3 eV in r²SCAN. The Materials Project or the COD lists a sample in that space group.", "The relaxed crystal is itself among the listed phases, one built by analogy with a form of CsMgH₃.", "No moments survive from a start with parallel spins.", "The band gap is indirect, from the zone-boundary point k = (0.5, 0, 0.5) to the zone-boundary point k = (0, 0, 1.5). The least direct gap lies at a point near k = (0.02, 0, 1.18). Here k is in the reciprocal axes of the conventional cell."]}, "run_times": {"relaxation_and_ground_state": ["The learned potential PET-MAD, first guess at the structure, which DFT may not use (15 atoms): 16 s on 4 vCPUs (AMD EPYC).", "r²SCAN single point, 2 runs (15 atoms): 7 s (196 k-points) and 8 s (50 k-points, spin-polarised) on 4 vCPUs (Intel Xeon).", "r²SCAN relaxation (15 atoms, 50 k-points, 5 steps): 9 s on 4 vCPUs (Intel Xeon).", "r²SCAN single point with band energies, 4 runs (15 atoms, 49 k-points): from 5 s (bands at 14 k-points) to 10 s (bands at 49 k-points) on 4 vCPUs (Intel Xeon), summing to 28 s.", "Together these used 4.5 vCPU-minutes."]}}